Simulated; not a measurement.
{"formula": "UO2(H2PO2)2·H2O", "space_group": "P2_1/c", "property": "band gap", "method": {"name": "HSE06, without phonons or spin–orbit coupling, but for the values that name the coupling", "program": "dft", "known_error": ""}, "notes": ["The change that spin–orbit coupling makes to the gap is from HSE06 made self-consistent with it.", "HSE06's band edges weren't searched for again with the coupling, so its gap with that may really be narrower.", "Coordinates of k are in the reciprocal axes of the conventional cell."], "caution": "The crystal's structure or ground state is in some doubt; see the notes after the results.", "values": {"band_gap_eV": 4.51, "gap_type": "indirect, but nearly direct", "valence_top_at": "Γ", "conduction_bottom_at": "zone-boundary point k = (0.5, 0, 0)", "least_direct_gap_eV": 4.52, "least_direct_gap_at": "Γ", "band_gap_with_spin_orbit_eV": 4.28, "gap_type_with_spin_orbit": "direct, or nearly so", "least_direct_gap_with_spin_orbit_eV": 4.28}, "structure": {"cell": {"a": 7.597, "b": 9.193, "c": 12.92, "beta": 123.81}, "sites": [["U", "4e", 0.2234, 0.2269, 0.4344], ["H", "4e", 0.1368, -0.0053, 0.2344], ["H", "4e", 0.1966, 0.7341, 0.909], ["H", "4e", 0.1753, 0.1438, 0.1881], ["H", "4e", 0.2675, 0.6431, 0.0881], ["H", "4e", 0.2942, 0.5885, 0.31], ["H", "4e", 0.4826, 0.01, 0.7419], ["P", "4e", 0.1091, 0.6507, 0.96], ["P", "4e", 0.4626, 0.0072, 0.8436], ["O", "4e", 0.0195, 0.6869, 0.6842], ["O", "4e", 0.0587, 0.0015, 0.4044], ["O", "4e", 0.0826, 0.2321, 0.5603], ["O", "4e", 0.2042, 0.0899, 0.2615], ["O", "4e", 0.3345, 0.0539, 0.0436], ["O", "4e", 0.4076, 0.1596, 0.8613], ["O", "4e", 0.4631, 0.1446, 0.5554]], "relaxed_in": "r²SCAN+rVV10", "starting_structure": "a calculated one from the Materials Project"}, "ground_state": {"method": "r²SCAN+rVV10", "program": "dft", "energy_above_hull_meV_per_atom": 123, "band_gap_eV": 2.84, "band_gap_with_spin_orbit_eV": 2.57, "magnetic_order": "none"}, "notes_on_the_results": {"notes": ["A uranyl group also absorbs light from about 2.5 eV (Skrodzki et al., 2018, Sci. Rep. 8, 11629), by an excitation within the group, which a band gap leaves out.", "The remaining notes are on the crystal's structure and ground state.", "The ground state's band edges weren't searched for again with spin–orbit coupling, so its gap with that may be too wide."]}, "run_times": {"this_property": ["HSE06 single point with band energies (64 atoms, 12 k-points, bands at 6 k-points): 5.2 min on 32 vCPUs (AMD EPYC).", "HSE06 single point with band energies (64 atoms, 6 k-points, bands at 1 k-point): 3.5 min on 16 vCPUs (AMD EPYC).", "HSE06+SOC single point with band energies (64 atoms, 6 k-points, bands at 1 k-point): 9.0 min on 32 vCPUs (AMD EPYC).", "Together these used 8.6 vCPU-hours."]}}